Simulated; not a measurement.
{"material": "amorphous Si₅₄Al₂₃La₁₈B₅ oxide", "family": "silicate glasses and oxynitrides", "design": {"base": "Si", "second": "B", "second_percent": 5, "third": "La", "third_percent": 18, "fourth": "Al", "fourth_percent": 23, "nitrogen": 0}, "nominal_atomic_percent": {"Al": 8.3, "B": 1.81, "La": 6.5, "O": 63.9, "Si": 19.49}, "method": "One cell of this glass, which learned potentials quenched from the melt and DFT then relaxed. One cell's values scatter about the glass's. Springs kept the hot anions from pairing. So fast a quench leaves more disorder than a real glass has, and the composition may really crystallise or unmix. VASP then calculated the cells in r²SCAN+rVV10 at one k-point, without spin. A cell counts as relaxed if no force is over 0.15 eV/Å. A learned potential proposes how the ions follow a strain or a field, and directions in which it slides are pinned. That can leave one cell's modulus a fifth too high. The moduli are Voigt's averages, an upper bound. Neighbours are counted within 1.32 times the cation's usual distance to its three nearest anions, and their means are over the cations. The mean bond length averages each kind of bond's median. The formation energy is from the elements' crystals and molecules, whose runs had their own cutoff and k-meshes, with no correction. The electrons' responses are plain r²SCAN's. The spectrum is of independent electrons on a finer mesh, with the empty bands raised by HSE06's shift. Tauc's line is fitted where α is 30,000 to 200,000 per cm, and no gap is given where it ends well below the cells' lowest transitions. The index is at 633 nm, from ε∞ in a finite field, with that spectrum's dispersion.", "check_against_measurements": {"summary": "Against measurements on dense films and bulk glasses of oxides and oxynitrides, this method's mean error, and its root-mean-square error in a change, were: density 1% low and 5% (45 cases); Young's modulus 18% low and 21% (29 cases); index 1% high and 3% (34 cases); dielectric constant κ 3% low and 37% (76 cases); Tauc gap 13% low and 23% (31 cases, and 1 with no value). Over amorphous materials of all sorts, they were 1% high and 2% for 50 bond lengths, and 1% high and 13% for 53 coordination numbers. No formation energy or thermal conductivity was compared.", "properties": {"density": {"bar": "met", "least_change_taken_as_resolved": "12%"}, "Young's modulus": {"bar": "missed, with an error in a change of 21% (23% among films), against a bar of 11% and 64% for predicting no change", "least_change_taken_as_resolved": "26%"}, "refractive index": {"bar": "missed, with an error in a change of 4.1% among films, against a bar of 3.5% and 19% for predicting no change", "least_change_taken_as_resolved": "7%"}, "dielectric constant κ": {"bar": "missed, with an error in a change of 37% (45% among films), against a bar of 15% and 90% for predicting no change", "least_change_taken_as_resolved": "57%"}, "Tauc gap": {"bar": "missed, with an error in a change of 23%, against a bar of 9% and 39% for predicting no change", "least_change_taken_as_resolved": "26%"}, "mean bond length": {"bar": "missed, with an error in a change of 2.7% among films, against a bar of 2% and 22% for predicting no change", "least_change_taken_as_resolved": "4%"}, "mean coordination number": {"bar": "missed, with an error in a change of 13% (15% among films), against a bar of 10% and 69% for predicting no change", "least_change_taken_as_resolved": "17%"}}}, "atoms_in_the_cell": {"Al": 8, "B": 1, "La": 7, "O": 62, "Si": 19}, "density_g_per_cm3": 3.305, "youngs_modulus_gpa": 64.669, "mean_coordination": 4.457, "mean_bond_length_angstrom": 1.911, "formation_energy_ev_per_atom": -3.187, "static_dielectric_constant": 8.098, "refractive_index": 1.629, "tauc_gap_ev": 6.414, "bulk_modulus_gpa": 45.628, "shear_modulus_gpa": 25.586, "electronic_dielectric_constant": 2.617, "hse06_gap_between_levels_at_gamma_ev": 5.988, "failures": [], "structure_from_the_learned_potential": {"cubic_cell_side_angstrom": 11.084, "positions_angstrom": {"Al": [[1.43, 10.214, 6.604], [4.962, 2.699, 0.59], [4.626, 10.73, 1.07], [5.156, 7.78, 1.446], [9.225, 4.852, 0.375], [4.277, 9.067, 6.682], [10.954, 0.573, 9.188], [4.961, 0.352, 4.62]], "B": [[2.324, 7.996, 1.02]], "La": [[7.376, 6.66, 4.181], [2.854, 5.438, 9.889], [1.963, 6.509, 5.932], [1.579, 11.006, 2.917], [4.047, 0.993, 8.44], [6.667, 4.887, 7.908], [0.216, 2.021, 6.251]], "O": [[8.441, 8.993, 7.8], [6.479, 4.851, 5.122], [10.555, 2.202, 8.592], [8.02, 8.803, 10.359], [3.9, 9.989, 2.528], [0.903, 8.538, 6.989], [7.743, 5.238, 10.55], [3.464, 1.252, 4.205], [7.044, 0.178, 10.845], [10.278, 4.212, 10.231], [1.194, 0.304, 10.306], [10.432, 3.224, 3.693], [3.283, 3.21, 0.12], [0.668, 5.587, 3.439], [3.703, 10.693, 10.596], [2.834, 4.893, 7.613], [4.776, 3.192, 7.622], [1.301, 6.6, 8.674], [8.384, 2.382, 10.024], [4.48, 9.712, 4.985], [10.809, 10.208, 1.991], [8.061, 0.302, 6.112], [9.262, 1.235, 2.295], [3.326, 3.569, 2.725], [3.575, 7.512, 0.711], [5.234, 5.555, 9.977], [9.507, 10.772, 9.545], [1.04, 0.055, 5.163], [7.957, 2.832, 3.915], [1.99, 9.332, 0.853], [5.828, 4.102, 1.069], [5.677, 2.219, 10.119], [3.116, 10.289, 7.196], [9.307, 5.626, 4.415], [5.816, 9.344, 0.797], [1.469, 4.635, 1.106], [6.546, 11.064, 3.961], [1.954, 8.997, 9.398], [1.486, 1.947, 1.819], [4.889, 1.257, 1.52], [7.099, 6.899, 6.748], [8.728, 4.054, 8.0], [0.336, 4.436, 5.742], [5.081, 7.786, 3.215], [10.467, 8.338, 9.267], [2.394, 2.257, 7.256], [3.783, 7.44, 6.573], [8.772, 3.728, 1.608], [7.098, 2.705, 6.32], [5.829, 9.218, 7.474], [5.381, 0.744, 6.317], [1.337, 7.176, 1.387], [5.443, 2.629, 4.183], [2.469, 8.274, 4.029], [6.863, 0.952, 8.359], [8.196, 9.891, 1.692], [9.15, 10.348, 4.006], [7.453, 8.936, 5.355], [3.34, 3.766, 5.304], [10.167, 5.977, 1.311], [0.465, 0.103, 7.648], [6.371, 6.613, 1.202]], "Si": [[9.111, 2.76, 2.787], [2.301, 3.241, 1.457], [6.76, 3.313, 4.828], [7.166, 8.49, 6.963], [9.497, 3.299, 9.182], [10.65, 4.74, 4.363], [7.767, 10.457, 4.794], [7.094, 1.472, 9.893], [3.919, 8.823, 3.718], [9.397, 10.708, 2.429], [3.83, 2.829, 4.057], [7.353, 9.797, 0.346], [9.134, 9.25, 9.234], [2.156, 10.139, 10.522], [0.833, 8.112, 8.584], [6.28, 5.351, 0.163], [0.573, 5.833, 1.824], [6.873, 1.17, 6.775], [3.353, 3.542, 6.943]]}}, "structure_relaxed_by_dft": {"cubic_cell_side_angstrom": 11.103, "positions_angstrom": {"Al": [[1.42, 10.213, 6.609], [5.002, 2.658, 0.526], [4.626, 10.69, 1.062], [5.18, 7.775, 1.457], [9.344, 4.74, 0.371], [4.265, 9.058, 6.702], [10.99, 0.543, 9.207], [4.935, 0.273, 4.563]], "B": [[2.293, 8.012, 1.084]], "La": [[7.374, 6.668, 4.388], [2.881, 5.426, 9.939], [2.055, 6.466, 5.977], [1.559, 11.045, 2.915], [4.243, 0.865, 8.379], [6.612, 4.876, 7.984], [0.316, 2.052, 6.314]], "O": [[8.391, 9.09, 7.887], [6.292, 4.935, 5.347], [10.573, 2.156, 8.588], [8.107, 8.757, 10.47], [3.892, 9.973, 2.534], [0.945, 8.522, 6.984], [7.799, 5.12, 10.687], [3.502, 1.252, 4.152], [6.811, 11.098, 10.343], [10.301, 4.228, 10.122], [1.221, 0.297, 10.309], [10.267, 3.315, 4.016], [3.314, 3.216, 0.147], [0.64, 5.53, 3.493], [3.705, 10.623, 10.617], [3.033, 4.85, 7.682], [4.95, 3.102, 7.485], [1.369, 6.572, 8.643], [8.461, 2.256, 10.095], [4.428, 9.698, 5.007], [10.693, 10.714, 1.975], [8.114, 0.202, 5.946], [8.912, 1.314, 3.084], [3.305, 3.635, 2.751], [3.558, 7.555, 0.765], [5.272, 5.502, 10.047], [9.592, 10.719, 9.622], [1.06, 0.064, 5.17], [7.77, 3.734, 3.531], [1.904, 9.338, 0.871], [5.861, 4.026, 1.104], [5.739, 2.268, 10.047], [3.109, 10.282, 7.202], [9.404, 5.826, 4.686], [5.86, 9.341, 0.811], [1.481, 4.658, 1.116], [6.475, 10.943, 3.871], [1.918, 8.971, 9.431], [1.5, 1.986, 1.871], [4.946, 1.204, 1.429], [7.072, 6.945, 6.967], [8.613, 3.896, 8.019], [0.418, 4.516, 5.883], [5.112, 7.795, 3.231], [10.469, 8.241, 9.215], [2.522, 2.21, 7.361], [3.892, 7.407, 6.576], [9.295, 3.395, 1.468], [7.365, 2.646, 5.905], [5.761, 9.31, 7.586], [5.475, 0.755, 6.19], [1.328, 7.184, 1.504], [5.451, 2.738, 4.086], [2.478, 8.211, 4.042], [7.02, 1.202, 8.14], [8.115, 10.544, 1.384], [8.916, 9.925, 3.758], [7.306, 8.9, 5.465], [3.308, 3.707, 5.334], [10.185, 5.928, 1.33], [0.454, 0.071, 7.652], [6.361, 6.582, 1.209]], "Si": [[9.066, 2.915, 2.936], [2.319, 3.269, 1.473], [6.704, 3.522, 4.713], [7.103, 8.544, 7.104], [9.488, 3.228, 9.18], [10.66, 4.838, 4.558], [7.685, 10.318, 4.714], [7.123, 1.471, 9.742], [3.916, 8.795, 3.725], [9.229, 10.928, 2.479], [3.835, 2.844, 4.042], [7.311, 9.891, 0.194], [9.178, 9.214, 9.293], [2.142, 10.124, 10.542], [0.845, 8.075, 8.573], [6.321, 5.289, 0.224], [0.567, 5.816, 1.881], [6.995, 1.216, 6.543], [3.471, 3.484, 6.972]]}}, "run_times": ["melt and quench on the learned potential PET-MAD-S 1.6 (with VASP's single points, to correct its pressure), 6 runs (97 to 102 atoms): 4,432 to 4,935 s each on 4 vCPUs (AMD EPYC).", "r²SCAN+rVV10 relaxation in VASP, 6 runs (97 to 102 atoms): 247 to 1,619 s each on 16 vCPUs (AMD EPYC, Intel Xeon).", "r²SCAN response to a field in VASP, 4 runs (97 atoms): 1,055 to 3,213 s each on 16 vCPUs (AMD EPYC, Intel Xeon).", "r²SCAN+rVV10 force constants in VASP, 4 runs (97 atoms): 579 to 1,259 s each on 16 vCPUs (AMD EPYC, Intel Xeon).", "r²SCAN+rVV10 elastic constants in VASP, 5 runs (97 to 102 atoms): 785 to 1,900 s each on 16 vCPUs (AMD EPYC, Intel Xeon).", "HSE06 levels in VASP, 4 runs (97 atoms): 134 to 718 s each on 16 vCPUs (AMD EPYC, Intel Xeon).", "r²SCAN optical spectrum in VASP, 4 runs (97 atoms): 598 to 1,331 s each on 16 vCPUs (AMD EPYC, Intel Xeon).", "r²SCAN+rVV10 elastic constants in VASP, with no result: 837 s on 16 vCPUs (Intel Xeon).", "r²SCAN response to a field in VASP (again, by damped steps, as the Born charges had missed their sum rule) (97 atoms): 1,432 s on 16 vCPUs (Intel Xeon)."]}